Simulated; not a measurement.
{"formula": "Ti5Ga2Sb2", "space_group": "Cmce", "property": "Mössbauer parameters", "of": {"nucleus": "121Sb"}, "method": {"name": "r²SCAN", "program": "dft", "known_error": "In our tests its isomer shifts missed 16 measured ones by 0.5 mm/s on average, and its quadrupole couplings missed 83 measured ones of various elements, three of them Sb's, by 10% in the median."}, "notes": ["The parameters are for atoms at rest. Velocities are for the γ ray of 37.13 keV. The coupling is eQVzz, for the ground level's tabulated quadrupole moment Q of −543 mb (Stone, IAEA, INDC(NDS)-0833, 2021).", "The hyperfine field rests on the calculated magnetic order, leaves out its orbital and dipolar parts, and isn't given as a value. At Sb in Pd₂MnSb it was 15% too large (Phys. Rev. C 13, OSTI 7362589).", "The isomer shift is against InSb, from the density at the nucleus by a straight line that is fitted to the measured shifts of 16 sites. In our tests that line put InSb itself at +0.47 mm/s, and not at zero. How well it ranks similar crystals hasn't been tested.", "Spin–orbit coupling is left out, which can move the gradients at and beside Sb. In our tests it moved some heavy elements' by next to nothing, and Bi's in Bi₂Se₃ by over half.", "The gradients are those of the magnetic state, whose order, uneven filling of the orbitals or slight distortion can give a site a gradient or an asymmetry that the structure's symmetry forbids."], "caution": "The crystal's structure or ground state is in some doubt; see the notes after the results.", "values": {"sites": {"Sb": {"isomer_shift_mm_per_s": 1.39, "quadrupole_coupling_mm_per_s": -3.52, "Vzz_1e21_V_per_m2": 8.03, "asymmetry": 0.65, "Vzz_axis": "at 75° to its shortest bond (to Ti)", "contact_hyperfine_field_T": null}}}, "structure": {"cell": {"a": 13.484, "b": 7.003, "c": 6.934}, "sites": [["Ti", "4a", 0, 0, 0], ["Ti", "16g", 0.1252, 0.1646, 0.3314], ["Ga", "8f", 0, 0.1324, 0.6302], ["Sb", "8d", 0.2071, 0, 0]], "relaxed_in": "r²SCAN", "starting_structure": "a calculated one from the Alexandria database"}, "ground_state": {"method": "r²SCAN", "program": "dft", "energy_above_hull_meV_per_atom": 31, "magnetic_order": "antiferromagnetic", "kind_of_order_is_decided_in_this_method": false}, "notes_on_the_results": {"notes": ["At Sb the calculation gives a contact hyperfine field of zero.", "By Löwdin's projections, Sb's valence shell holds 1.57 s and 3.81 p electrons, of which the p orbital along the axis of Vzz holds 1.24 electrons, and the two across it 1.29 each on average. These counts move charge from anions to cations, so they compare only between sites with like neighbours, and to about 0.03 electron. In our tests an imbalance of under 0.2 electron followed the gradient poorly. In a few test crystals an s electron was worth about −19 mm/s of shift, and a p electron +1.", "The remaining notes are on the crystal's structure and ground state.", "The magnetic order is undecided, since the lowest states are too close to rank with confidence. DFT often gives a metal weak moments that the real one lacks, so this one's may not be real."]}, "run_times": {"this_property": ["r²SCAN single point with electric field gradients, 2 runs (18 atoms, spin-polarised): 2.4 min (300 k-points) and 5.6 min (640 k-points) on 16 vCPUs (Intel Xeon).", "r²SCAN single point (18 atoms, 300 k-points, spin-polarised): 4.0 min on 16 vCPUs (AMD EPYC).", "Together these used 3.2 vCPU-hours."]}}